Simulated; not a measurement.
{"formula": "Hf3TiO8", "space_group": "I-42m", "property": "point defect", "of": {"defect": "Cl on O's site", "site": ["O", "8i", 0.2238, 0.2238, 0.4084]}, "method": {"name": "r²SCAN supercell at one k-point, searched from several starting structures in PBEsol, corrected for its size, and set against HSE06's band edges", "program": "VASP 6.6.1, with our DFT code for the band edges and the permittivity, our DFT code for the search for higher spins, and pydefect 0.10.1 for the correction", "known_error": "Twenty donors' levels were 0.15 eV from measured ones on average, but the seven deeper than 0.1 eV were 0.4 off and the worst 1.4; formation energies were 0.5 eV off for Schottky and Frenkel pairs, nearly all in halides, and a like calculation of neutral oxygen vacancies was 0.8 eV off."}, "notes": ["Charges from +1 to −1 were calculated, in a supercell of 60 atoms whose images lie 9.5 Å apart. There, at one mean-value k-point, away from Γ, VASP relaxed nine defect structures with PBEsol, and then, with r²SCAN, the best at each charge that the defect held. A relaxation stops, often at its first step in the second functional, once it is predicted to gain under 4 meV more in the first or 8 meV in the second, and that gain is counted. One that runs out of steps may have up to 50 meV left. The size correction (after Kumagai and Oba) uses a static permittivity of 17 to 56 by axis. Of two sites it is on the one that is lowest at a charge of +1, by 0.66 eV in PBEsol. Its other charges were started only there, and on another site its levels may differ.", "The remaining notes are on the crystal's structure and ground state.", "In a wide-gap oxide of Ti, V, Nb, Ta, Mo or W, the gap in r²SCAN is typically 0 to 15% below the measured edge of absorption, by our tests."], "caution": "Some of these results are doubtful; see the notes after them.", "values": {"host_band_gap_eV": 5.16, "stable_charges": [1, 0], "further_charges_may_be_stable": true, "transition_levels": [{"charges": "+1/0", "above_valence_band_eV": 4.29, "below_conduction_band_eV": 0.87}], "formation_energy_with_fermi_level_at_valence_band_top_eV": {"+1": -1.66, "0": 2.63}, "formation_energy_with_fermi_level_in_mid_gap_eV": 0.92, "growth_for_these_energies": {"favours_the_defect": "most", "chemical_potentials_from_elements_at_0_K_eV": {"Cl": -1.9, "O": -4.0}, "in_equilibrium_with": ["the phases into which the crystal would decompose, in its place", "solid HfO₂ from the Materials Project", "solid TiOCl from our own calculations"]}, "unpaired_electrons": {"+1": 0, "0": 1}, "capture_of_a_carrier": {"charge_before": 0, "captures": "hole", "zero_phonon_line_eV": 4.29, "relaxation_energy_eV": 0.53, "mean_phonon_energy_meV": 77, "huang_rhys_factor": null, "classical_barrier_to_nonradiative_capture_eV": null, "emission_peak_if_radiative_eV": 3.76, "emission_width_at_300_K_eV": 0.5}}, "structure": {"cell": {"a": 5.012, "c": 10.408}, "sites": [["Hf", "2a", 0, 0, 0], ["Hf", "4d", 0, 0.5, 0.25], ["Ti", "2b", 0, 0, 0.5], ["O", "8i", 0.208, 0.208, 0.1572], ["O", "8i", 0.2238, 0.2238, 0.4084]], "relaxed_in": "r²SCAN", "starting_structure": "an ordered model of a disordered alloy, made by putting other elements into a structure from the Materials Project or the Crystallography Open Database and relaxing it with the learned potential PET-OMat"}, "ground_state": {"method": "r²SCAN", "program": "our DFT code", "energy_above_hull_meV_per_atom": 35, "magnetic_order": "none"}, "notes_on_the_results": {"notes": ["Aligned by the mean electrostatic potential, HSE06's valence-band top lies 0.67 eV below r²SCAN's, and its conduction-band bottom 0.64 eV above r²SCAN's, whose gap is 3.84 eV with the supercell's settings. These values leave out spin–orbit coupling, which hardly changes the ground state's gap. Unless it is said below, a deep level stays put while those edges move, so its depth changes by that edge's shift.", "At a charge of +1, it has 1 Ti at 2.34 Å, 3 Hf at 2.52 to 2.65 Å and 7 O at 2.68 to 2.85 Å, where O had 1 Ti at 1.85 Å, 3 Hf at 2.18 to 2.43 Å and 7 O at 2.54 to 2.94 Å, and one Ti atom has moved 0.7 Å away from the defect's site. At a charge of 0, with one unpaired electron and 79% of the atoms' spin on two Ti, it has 1 Ti at 2.32 Å, 3 Hf at 2.52 to 2.65 Å and 6 O at 2.69 to 2.74 Å, where O had 1 Ti at 1.85 Å, 3 Hf at 2.18 to 2.43 Å and 6 O at 2.54 to 2.70 Å. At a charge of −1, with two unpaired electrons and 87% of the atoms' spin on two Ti, it has 1 Ti at 2.32 Å, 3 Hf at 2.50 to 2.66 Å and 6 O at 2.68 to 2.75 Å, where O had 1 Ti at 1.85 Å, 3 Hf at 2.18 to 2.43 Å and 6 O at 2.54 to 2.70 Å.", "These energies put the crystal 35 meV per atom above its competing phases of other formulas, so it is taken as level with them, which narrows the chemical potentials' range or fixes them.", "Where a closed shell's last filled and first empty orbitals lay close in energy and were at least partly localised, our DFT code relaxed it in r²SCAN both without spin and as a triplet. For the charge of −1, where they lay 0.02 eV apart, the triplet was then relaxed in VASP too, and there it lies 1.85 eV lower than the closed shell once the spread carriers have moved with the band edges (0.57 eV lower before), and so takes its place. No state with opposed spins and no net moment was sought.", "At a charge of 0 the defect can capture a hole from the valence-band top, which frees 4.29 eV. The atoms then move, by 1.3 amu^½ Å in mass-weighted distance, and give 0.53 eV to phonons, so the emission peaks at 3.76 eV. Of that relaxation, 0.31 eV is the correction for the cell's size, mostly for the ions' polarisation beyond it. The motion and its forces are only those within the cell. By the forces that set off that motion, the phonons' mean energy is 77 meV. That makes the band 0.48 eV wide at half its height in the cold, and 0.50 eV at 300 K. The classical barrier to capture and the Huang–Rhys factor are too sensitive to the small forces that were left on the initial structure to be given. Any error in HSE06's gap passes into these energies. Stiff modes rule the phonons' mean energy, so a Huang–Rhys factor made from it would be a lower bound. The hole is taken from its band's edge, though by this method it first traps itself in this crystal, by 0.51 eV, which would lower the zero-phonon line by as much. In our tests in GaN, this method's emission peaks were 0.15 to 0.9 eV too low.", "At a charge of −1, but for the move of the conduction-band bottom to HSE06's, electrons are bound hardly more deeply than in the perfect crystal, if at all, and may lie on the host. So that charge isn't counted. Whether a charge more negative than 0 is stable isn't known, since that turns on an energy that this method can't give.", "These numbers aren't settled, and are only for information. With the Fermi level at the valence-band top, the formation energy came out at 6.93 eV at a charge of −1. Counted from the valence-band top, the runs put the level (0/−1) at 4.29 eV.", "Cl₂ and O₂ are taken as no richer than at 1000 K and 1 bar, and all else is at 0 K. With the Fermi level less than 1.66 eV above the valence-band top its energy is below zero, so it would form until it had pushed the Fermi level back.", "Each charge's spin was chosen in PBEsol, unless a triplet was run as above, and at a k-point that splits degenerate levels, so a higher one may be the true one. Only the nearest neighbours are listed, so longer bonds may be left out. In such a compound of Ti, HSE06's gap may be too wide as well as too narrow, and the levels' depths err with it. The edges' error also passes into the formation energies of charged states, and of those with a shallow or localised carrier."]}, "run_times": {"this_property": ["Our DFT code, HSE06 single point with band energies (12 atoms, 75 k-points, bands at 5 k-points): 58 s on 16 vCPUs (AMD EPYC).", "Our DFT code, r²SCAN single point with band energies (12 atoms, 147 k-points, bands at 4 k-points): 11 s on 4 vCPUs (AMD EPYC).", "Our DFT code, r²SCAN DFPT Γ-point phonons, permittivity and Born charges with their ground state (12 atoms, 75 k-points, 75-point k-mesh for the density and further k-points of its own for the field's response): 20 s on 16 vCPUs (AMD EPYC).", "Our DFT code, r²SCAN DFPT Γ-point phonons with their ground state (12 atoms, 288 k-points): 49 s on 16 vCPUs (AMD EPYC).", "pydefect, finite-size charge corrections, 13 runs: 1 to 3 s each on 4 vCPUs, summing to 26 s.", "Our DFT code, r²SCAN relaxation of a supercell's atoms, to compare its spins, 2 runs (60 atoms, 1 k-point): 80 s (3 steps) and 13 min (spin-polarised, 12 steps) on 4 vCPUs (Intel Xeon).", "Its runs, timed or not, include those on the perfect crystal, and any on an element, but not those behind its hull of competing phases."]}}